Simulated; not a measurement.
{"formula": "SmBO3", "space_group": "P-1", "property": "relaxed structure and formation energy", "method": {"name": "r²SCAN", "program": "our DFT code", "known_error": "On compounds of trivalent lanthanides with 4f in the core in our tests, it missed measured volumes by 1.5% and five formation enthalpies by 0.1 eV per atom on average. Its competing phases and elements may have used any of our builds. Put on one zero, their energies agreed within 0.13 meV per atom in nine of ten, but about one magnetic run in fifty ended in another state."}, "notes": ["The hull is built from a list of measured and predicted phases of these elements, in the same method. Most of those were relaxed by a learned potential and then loosely by DFT, which in a few left the potential's cell as it was.", "A label such as Sm1 counts that element's sites, in the structure's order.", "The formation energy is relative to rhombohedral Sm, α-rhombohedral B and O₂ molecules.", "A real form can lie above another if it is made at high pressure or temperature. DFT can also misrank two forms, as r²SCAN puts rutile above anatase, and hcp Co above bcc.", "Sm is calculated as trivalent, with its 4f electrons held in the core, so their moment and levels are left out. Its PAW file is pslibrary's, regenerated with an added f projector that was set by agreement with VASP.", "Holding 4f in the core leaves false steps in formation energy from one lanthanide to the next. In our tests against measurement, and relative to La₂O₃, the sesquioxides in plain r²SCAN are bound too weakly by 0.4 eV for each Pr, 0.25 for Nd and 0.1 for Sm, and too strongly by up to 0.1 for Tb to Er and 0.2 for Tm. Gd's and Lu's, with 4f in the valence, are 0.15 and 0.2 too weak on that scale. The steps are smaller in alloys. The energy above the hull mostly cancels these steps. A frozen 4f shell overstates the lanthanides' contraction. In our r²SCAN tests against measured cells, insulators' volumes were typically 2% too large with Pr or Nd and 1 to 2% too small with Dy to Tm, against 0.5% too large with Y, La or Lu. Sm's empty 4f level may really lie below the conduction band, and narrow the gap.", "The gap in r²SCAN is usually too narrow, unless a real 4f level lies inside it."], "structure": {"cell": {"a": 6.234, "b": 6.487, "c": 6.492, "alpha": 93.09, "beta": 107.91, "gamma": 107.44}, "sites": [["Sm", "2i", 0.0589, 0.3455, 0.271], ["Sm", "2i", 0.4377, 0.2178, 0.8133], ["B", "2i", 0.0228, 0.7861, 0.2405], ["B", "2i", 0.4905, 0.2712, 0.2763], ["O", "2i", 0.0304, 0.0261, 0.7706], ["O", "2i", 0.0891, 0.3636, 0.6464], ["O", "2i", 0.1499, 0.717, 0.1281], ["O", "2i", 0.3752, 0.3845, 0.1279], ["O", "2i", 0.3781, 0.8343, 0.7971], ["O", "2i", 0.4541, 0.2661, 0.4708]], "relaxed_in": "r²SCAN", "before_relaxation": {"source": "a measured one from the Crystallography Open Database", "space_group": "P1", "cell": {"a": 6.242, "b": 6.493, "c": 6.499, "alpha": 93.33, "beta": 107.79, "gamma": 107.42}, "sites": [["Sm", "1a", 0, 0, 0], ["Sm", "1a", 0.1193, 0.6929, 0.5426], ["Sm", "1a", 0.4958, 0.5574, 0.0808], ["Sm", "1a", 0.6186, 0.1233, 0.458], ["B", "1a", 0.0324, 0.5556, 0.0283], ["B", "1a", 0.0934, 0.1376, 0.5103], ["B", "1a", 0.5484, 0.6016, 0.5513], ["B", "1a", 0.5644, 0.0576, 0.9973], ["O", "1a", 0.0054, 0.2966, 0.5083], ["O", "1a", 0.0864, 0.3676, 0.0383], ["O", "1a", 0.1584, 0.7066, 0.9173], ["O", "1a", 0.2034, 0.0546, 0.4003], ["O", "1a", 0.4324, 0.7186, 0.3963], ["O", "1a", 0.4354, 0.1856, 0.0713], ["O", "1a", 0.5044, 0.5956, 0.7393], ["O", "1a", 0.5774, 0.0566, 0.7893], ["O", "1a", 0.6804, 0.9526, 0.1373], ["O", "1a", 0.6824, 0.5046, 0.4813], ["O", "1a", 0.9034, 0.6176, 0.1443], ["O", "1a", 0.9784, 0.9796, 0.6293]]}}, "values": {"formation_energy_eV_per_atom": -3.326, "energy_above_hull_meV_per_atom": 10, "band_gap_eV": 5.81, "gap_is_direct": false, "least_direct_gap_eV": 5.99, "density_g_per_cm3": 5.91, "volume_Å3_per_atom": 11.76, "magnetic_order_without_4f_moments": "none", "dimensions_of_bonding": 3, "is_polar": false, "nearest_neighbours_Å": {"B–O": 1.35, "Sm–O": 2.29}, "neighbours": {"Sm1": "8 O at 2.29 to 2.62 Å [1 more O at 3.19 Å]", "Sm2": "8 O at 2.29 to 2.59 Å", "B1 and B2": "3 O at 1.35 to 1.40 Å", "O1": "1 B at 1.35 Å and 2 Sm at 2.29 and 2.39 Å", "O2, O3, O4 and O5": "1 B at 1.38 to 1.40 Å and 3 Sm at 2.38 to 2.59 Å", "O6": "1 B at 1.35 Å and 2 Sm at 2.29 and 2.62 Å"}, "shortest_distances_of_other_pairs_Å": {"Sm–B": 2.78, "Sm–Sm": 3.75}, "lowest_mixture_of_other_formulas": [{"formula": "Sm2B4O9", "space_group": "P-1", "share_of_atoms": 0.75, "formation_energy_eV_per_atom": -3.099, "structure_is_from": "the Materials Project"}, {"formula": "Sm2O3", "space_group": "Ia-3", "share_of_atoms": 0.25, "formation_energy_eV_per_atom": -3.729, "structure_is_from": "the Materials Project"}], "energy_above_that_mixture_meV_per_atom": -70}, "measured": ["Measured at an unlisted temperature, in space group P1: a = 6.242 Å, b = 6.493 Å, c = 6.499 Å, α = 93.33°, β = 107.79° and γ = 107.42° (Koordinatsionnaya Khimiya 2, 286, 1976; COD 1511275). The relaxed volume is 0.3% smaller. The relaxed crystal is more symmetric than the measured one: its cell's shape differs by strains of up to 0.2%, and its atoms are displaced by up to 0.16 Å.", "Measured on SmBO3 (P1): volume 11.80 Å³/atom (diffraction)."], "notes_on_the_results": {"notes": ["DFT reaches this structure both by itself and after a learned potential has taken the relaxation's first steps. No distortion of lower symmetry was looked for, except any that an order of spins or orbitals brings, so the crystal may be unstable against one.", "The crystal's relaxation began in space group P1 with 20 atoms in the primitive cell, and ended within 0.03 Å of the higher symmetry of space group P-1.", "Through its 8 O, each Sm shares edges with 6 Sm and 2 B, and corners with 2 Sm and 4 B. Through its 3 O, each B shares edges with 2 Sm, and corners with 4 Sm.", "The crystal lies 10 meV per atom above another structure of this formula, one built by analogy with a form of GdBO₃, in space group C2/c. That structure has a formation energy of −3.336 eV per atom and 11.6 Å³ per atom, and is listed with 30 atoms in its primitive cell. On its own mesh of k-points, that structure's gap is 5.7 eV in r²SCAN.", "The relaxed crystal is itself among the listed phases, one from the Materials Project, and the Materials Project or the COD lists a sample in its space group.", "No moments survive from a start with parallel spins.", "The band gap is indirect, from Γ to a point near k = (−0.37, 0.07, 0.53). The least direct gap lies at Γ. Here k is in the reciprocal axes of the conventional cell."]}, "run_times": {"relaxation_and_ground_state": ["Our DFT code, r²SCAN single point, 3 runs (20 atoms): from 12 s (48 k-points, spin-polarised) to 18 s (180 k-points) on 16 vCPUs (AMD EPYC), summing to 48 s.", "Our DFT code, r²SCAN relaxation, 2 runs (20 atoms): 12 s (36 k-points, 6 steps) and 31 s (48 k-points, 9 steps) on 16 vCPUs (AMD EPYC).", "Our DFT code, r²SCAN single point with band energies, 3 runs (20 atoms, 48 k-points): from 8 s (bands at 45 k-points) to 19 s (bands at 180 k-points) on 16 vCPUs (AMD EPYC), summing to 40 s.", "Together these used 35 vCPU-minutes."]}}